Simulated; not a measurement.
{"formula": "ThTa2O7", "space_group": "C2/m", "property": "Seebeck coefficient against doping and temperature", "of": {"carriers": "electrons"}, "method": {"name": "Boltzmann equation at a constant relaxation time, on HSE06's bands with spin–orbit coupling, as our own script fitted them to its levels and r²SCAN's", "program": "The DFT code and BoltzTraP2 26.3.1", "known_error": "In our only tests with gaps over 1 eV in r²SCAN, on three oxides and TiCoSb, whose gaps reach 2.2 eV, it fell short of all 14 measured coefficients, typically by a third. Our checks add no k-points between the lines that a note describes, so a value can occasionally be off by several times what they show, above all where many bands cross near an edge, as in a supercell."}, "notes": ["Each mass is that of one parabolic band with as many electrons and the same conductivity or Seebeck coefficient.", "While one sign of carrier conducts, the coefficient depends on how the relaxation time changes with energy, and not on its length. The second set of values has scattering in proportion to the density of states, which in doped crystals missed measurements by more, nearly always falling short, and sometimes had the wrong sign.", "The highest power factor is sought among the dopings of 10¹⁷ to 10²¹ per cm³ that give the coefficient the carriers' own sign, and leave the Fermi level within 0.5 eV of the gap.", "Doping only moves the Fermi level in the static crystal's bands, which is crude at 10²¹ per cm³. Phonon drag and polarons are left out, and whether the crystal can be so doped or so heated isn't calculated.", "The remaining notes are on the crystal's structure and ground state.", "In a wide-gap oxide of Ti, V, Nb, Ta, Mo or W, the gap in r²SCAN is typically 0 to 15% below the measured edge of absorption, by our tests."], "caution": "Some of these results are doubtful; see the notes after them.", "values": {"net_doping_per_cm3": [1e+18, 1e+19, 1e+20, 1e+21], "seebeck_coefficient_microvolt_per_K": {"300 K": [-563, -365, -171, -28], "600 K": [-627, -429, -232, -57], "900 K": [-664, -466, -268, -87]}, "seebeck_coefficient_with_scattering_by_density_of_states_microvolt_per_K": {"300 K": [-548, -350, -163, -19], "600 K": [-616, -418, -221, -33], "900 K": [-647, -449, -250, -51]}, "seebeck_coefficient_by_axis_microvolt_per_K": {"best conducting": {"300 K": [-564, -366, -172, -30], "600 K": [-629, -431, -233, -61], "900 K": [-668, -469, -272, -92]}, "second": {"300 K": [-562, -364, -170, -17], "600 K": [-622, -424, -226, -38], "900 K": [-653, -455, -256, -64]}, "third": {"300 K": [null, null, null, null], "600 K": [null, null, null, null], "900 K": [null, null, null, null]}}, "conductivity_over_relaxation_time_1e18_per_ohm_m_s": {"300 K": [0.031, 0.31, 3.1, 27], "600 K": [0.03, 0.3, 3.0, 26], "900 K": [0.029, 0.29, 2.8, 25]}, "conductivity_over_relaxation_time_by_axis_1e18_per_ohm_m_s": {"best conducting": {"300 K": [0.072, 0.72, 7.1, 65], "600 K": [0.07, 0.69, 6.9, 63], "900 K": [0.067, 0.67, 6.7, 61]}, "second": {"300 K": [0.021, 0.21, 2.1, 16], "600 K": [0.02, 0.2, 2.0, 15], "900 K": [0.018, 0.18, 1.8, 14]}, "third": {"300 K": [null, null, null, null], "600 K": [null, null, null, null], "900 K": [null, null, null, null]}}, "fermi_level_above_the_conduction_band_bottom_eV": {"300 K": [-0.11, -0.05, 0.02, 0.25], "600 K": [-0.26, -0.14, -0.01, 0.24], "900 K": [-0.44, -0.26, -0.07, 0.23]}, "conductivity_mass_in_electron_masses": {"300 K": [0.9, 0.91, 0.92, 1.0], "600 K": [0.94, 0.94, 0.95, 1.1], "900 K": [0.99, 0.99, 1.0, 1.1]}, "seebeck_mass_in_electron_masses": {"300 K": [1.7, 1.7, 1.6, 0.92], "600 K": [1.4, 1.4, 1.4, 0.97], "900 K": [1.3, 1.3, 1.2, 1.0]}, "highest_power_factor_over_relaxation_time_1e10_W_per_m_K2_s": {"300 K": 9.0, "600 K": 18, "900 K": 26}, "doping_at_that_power_factor_per_cm3": {"300 K": 1e+20, "600 K": 2e+20, "900 K": 3e+20}, "seebeck_coefficient_at_that_power_factor_microvolt_per_K": {"300 K": -165, "600 K": -170, "900 K": -172}, "gap_of_these_bands_eV": 4.26}, "structure": {"cell": {"a": 15.49, "b": 3.887, "c": 8.354, "beta": 96.01}, "sites": [["Th", "4i", 0.1877, 0, 0.1671], ["Ta", "4i", 0.3918, 0, 0.5198], ["Ta", "4i", 0.4289, 0, 0.1334], ["O", "4i", 0.0855, 0, 0.8891], ["O", "4i", 0.1069, 0, 0.4347], ["O", "4i", 0.3032, 0, 0.6651], ["O", "4i", 0.3051, 0, 0.0027], ["O", "4i", 0.3326, 0, 0.3073], ["O", "4i", 0.4435, 0, 0.8916], ["O", "4i", 0.4875, 0, 0.3587]], "relaxed_in": "r²SCAN", "starting_structure": "a calculated one from the Materials Project"}, "ground_state": {"method": "r²SCAN", "program": "dft", "energy_above_hull_meV_per_atom": 0, "magnetic_order": "none"}, "notes_on_the_results": {"notes": ["The bands are r²SCAN's, corrected by a fit to HSE06's own levels at 39 k-points. Near the edges the fit misses a point that is left out of it by about 3 meV, on average.", "The bands have a gap of 4.26 eV, against a gap of 3.21 eV in r²SCAN with spin–orbit coupling. HSE06 places f bands only roughly, so these results would be unreliable if the narrow f bands of Th lay near a band edge, which this calculation doesn't tell.", "Within 0.3 eV of their bottom, the conduction bands have minima at the zone-boundary point k = (1, 0, 0) (one valley). Here k is in the reciprocal axes of the conventional cell. Valleys with a barrier of under 15 meV between them count as one. Where two bands cross, the interpolation can make the crossing look like a valley.", "The sums count the calculated bands' states within 1.2 eV of the band edges, with BoltzTraP2's limit on the Fermi function's argument (fd._FD_XMAX) set to 60. For the second set, our script finds the mean squared velocity at each energy in bins of 0.005 meV, on up to eight randomly shifted k-meshes.", "BoltzTraP2 interpolated the bands from 712 k-points that symmetry leaves distinct, and misses further points near the edges by about 1 meV. The crystal's lattice planes lie up to 8.3 Å apart, so each k-point near a band edge was put on a line of 16 across the zone, at right angles to those planes. As a check, the sums were repeated with lines of half as many, and with a Fourier series that is smoother from one line to the next, each time with other random shifts. That changes the given tables of Seebeck coefficients and conductivities by 1% or less, with a coefficient's size taken as at least 86 μV/K and at most 500. The values along an axis are null wherever it conducts under 2% as well as the best, since the fit's errors of a few meV can exceed the bands' own dispersion along it.", "The values without an axis are for grains of all orientations side by side. In so low a symmetry the axes are the conductivity's principal ones, which are found anew at each doping and temperature. It can conduct under 5% as well along the third as it does at best, so the coefficient there is of little use."]}, "run_times": {"this_property": ["r²SCAN+SOC single point with band energies, 7 runs (20 atoms, 48 k-points): from 10 s (bands at 9 k-points) to 50 s (bands at 78 k-points) on 16 vCPUs (AMD EPYC), summing to 3.5 min.", "Gaussian-process model of a hybrid's correction to the bands, 3 runs: 2 s each on 4 vCPUs (AMD EPYC), summing to 6 s.", "HSE06+SOC single point with band energies, 4 runs (20 atoms, 25 k-points, light settings): from 72 s to 98 s (both of those: bands at 9 k-points) on 32 vCPUs (AMD EPYC), summing to 5.7 min.", "r²SCAN+SOC single point with band energies, 6 runs (20 atoms, 48 k-points): from 36 s (bands at 79 k-points) to 1.8 min (bands at 78 k-points) on 16 vCPUs (Intel Xeon), summing to 7.0 min.", "BoltzTraP2, band interpolation and Boltzmann transport, 3 runs (20 atoms, 14 bands): from 23 s to 35 s (both of those: 712 irreducible k-points) on 4 vCPUs (AMD EPYC), summing to 89 s.", "BoltzTraP2, band interpolation and search for valleys (20 atoms, 14 bands, 248 irreducible k-points): 5 s on 4 vCPUs (AMD EPYC).", "Together these used 5.9 vCPU-hours."]}}